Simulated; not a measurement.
{"material": "amorphous Nd₂O₃ on GaN", "family": "amorphous insulators on GaN and silicon carbide", "design": {"channel": "GaN", "host": "Nd", "guest": null, "share": 0.5, "nitrogen": 0}, "what": "one periodic stack of partly crystallised Nd₂O₃ and GaN(0001), with two interfaces", "formula": "Ga120Nd40H18N120O69", "method": "Quenched from the melt with the learned potential PET-MAD, and partly relaxed in r²SCAN (our DFT code) with the channel's inner planes held. The barriers use this stack's line-up, HSE06 edges for the channel, and dielectric-dependent PBE0 edges for the vibrating glass. The channel is two mirrored halves, whose backs are capped with hydrogen and face each other across a gap.", "check_against_measurements": {"summary": "Barriers for holes were compared with 18 photoemission values from three groups, mostly of simple oxides on GaN. A change of insulator within one group's values was 0.63 eV off, against 1.03 eV for predicting no change, but among the metal oxides alone it was hardly better than predicting no change. Barriers for electrons failed the same check (1.6 eV off, no better than no change), and oxynitrides, the interface's own dipole and the other properties are unchecked.", "properties": {"barrier for holes": {"bar": "missed, with an error in a change of 0.63 eV, where 0.5 was allowed and predicting no change gives 1.03", "least_change_taken_as_resolved": "0.65 eV"}}, "failed": {"barrier for electrons": "an error in a change of 1.63 eV, against a bar of 0.50 and 1.60 for predicting no change"}}, "known_limit": "Against 12 measured cases on GaN and SiC, ten of this method's conduction edges were within about 0.8 eV, as often high as low. MgO's was about 3 eV too low, and that of an oxide of Al and Ti 1.5 eV too high. So a change in the barrier for electrons between insulators was no better than predicting none. Where our DFT code holds a lanthanide's 4f shell in the core, it uses pslibrary's PAW files with an added f projector. That projector was set by agreement with VASP, so a repeat in VASP isn't wholly independent.", "caveats": ["The learned potential treated Nd as La. DFT has Nd with its 4f shell in the core, so the edges leave out any 4f levels.", "By our own rule, a cell is partly crystallised if its cations' strongest Bragg peak is over half a perfect crystal's. Glassy ones have 0.15 to 0.4 of it, and some lie between.", "The hybrid's gaps of these glasses can miss those of real films by about 2 eV either way. Silica's is 9.9 eV against a measured 8.9 (Afanas'ev and Stesmans, 2000), and MgO's barriers on GaN are 2.3 eV for holes and 0.1 for electrons, against a measured 1.2 and 2.8 (Supardan and colleagues, 2019)."], "quench_ps": 13.8, "partly_crystallised": true, "strongest_bragg_peak_of_the_cations": 0.509, "barriers_ev": {"electrons": 1.426, "holes": 0.373}, "r2scan_gap_at_one_k_point_ev": 1.779, "largest_force_left_ev_angstrom": 0.117, "structure_from_learned_potential": {"lattice_angstrom": [[9.567, 5.524, 0.0], [-9.567, 5.524, 0.0], [0.0, 0.0, 49.594]], "sites_fractional": [["Ga", 0.9989, 0.4989, 0.5678], ["Ga", 0.173, 0.8339, 0.5664], ["Ga", 0.0019, 0.9999, 0.5556], ["Ga", 0.1622, 0.3329, 0.5647], ["Ga", 0.3374, 0.6628, 0.5676], ["Ga", 0.3313, 0.166, 0.5671], ["Ga", 0.5012, 0.4973, 0.5682], ["Ga", 0.6666, 0.8297, 0.5553], ["Ga", 0.5019, 0.0018, 0.5641], ["Ga", 0.6628, 0.3291, 0.5679], ["Ga", 0.8379, 0.6755, 0.5686], ["Ga", 0.8277, 0.1617, 0.565], ["N", 0.1694, 0.6643, 0.5542], ["N", 0.3342, 0.0016, 0.5527], ["N", 0.1679, 0.1681, 0.5518], ["N", 0.3346, 0.4973, 0.5533], ["N", 0.4997, 0.8316, 0.5519], ["N", 0.498, 0.3307, 0.5537], ["N", 0.6682, 0.6631, 0.5528], ["N", 0.8339, 0.9981, 0.5501], ["N", 0.667, 0.1681, 0.552], ["N", 0.8314, 0.503, 0.5552], ["N", 0.0043, 0.8332, 0.5523], ["N", 0.9941, 0.3312, 0.5528], ["Ga", 0.1668, 0.6655, 0.5143], ["Ga", 0.3329, 0.0006, 0.5135], ["Ga", 0.1706, 0.1702, 0.5121], ["Ga", 0.3345, 0.5005, 0.5139], ["Ga", 0.4963, 0.8328, 0.5121], ["Ga", 0.5002, 0.3328, 0.5143], ["Ga", 0.6667, 0.6619, 0.5126], ["Ga", 0.8335, 0.0022, 0.5104], ["Ga", 0.6666, 0.168, 0.5132], ["Ga", 0.8329, 0.4994, 0.5149], ["Ga", 0.0004, 0.8297, 0.5124], ["Ga", 0.9994, 0.3341, 0.5135], ["N", 0.0, 0.5, 0.5005], ["N", 0.1667, 0.8333, 0.5005], ["N", 0.0, 0.0, 0.5005], ["N", 0.1667, 0.3333, 0.5005], ["N", 0.3333, 0.6667, 0.5005], ["N", 0.3333, 0.1667, 0.5005], ["N", 0.5, 0.5, 0.5005], ["N", 0.6667, 0.8333, 0.5005], ["N", 0.5, 0.0, 0.5005], ["N", 0.6667, 0.3333, 0.5005], ["N", 0.8333, 0.6667, 0.5005], ["N", 0.8333, 0.1667, 0.5005], ["Ga", 0.0, 0.5, 0.461], ["Ga", 0.1667, 0.8333, 0.461], ["Ga", 0.0, 0.0, 0.461], ["Ga", 0.1667, 0.3333, 0.461], ["Ga", 0.3333, 0.6667, 0.461], ["Ga", 0.3333, 0.1667, 0.461], ["Ga", 0.5, 0.5, 0.461], ["Ga", 0.6667, 0.8333, 0.461], ["Ga", 0.5, 0.0, 0.461], ["Ga", 0.6667, 0.3333, 0.461], ["Ga", 0.8333, 0.6667, 0.461], ["Ga", 0.8333, 0.1667, 0.461], ["N", 0.1667, 0.6667, 0.4481], ["N", 0.3333, 1.0, 0.4481], ["N", 0.1667, 0.1667, 0.4481], ["N", 0.3333, 0.5, 0.4481], ["N", 0.5, 0.8333, 0.4481], ["N", 0.5, 0.3333, 0.4481], ["N", 0.6667, 0.6667, 0.4481], ["N", 0.8333, 1.0, 0.4481], ["N", 0.6667, 0.1667, 0.4481], ["N", 0.8333, 0.5, 0.4481], ["N", 0.0, 0.8333, 0.4481], ["N", 1.0, 0.3333, 0.4481], ["Ga", 0.1667, 0.6667, 0.4086], ["Ga", 0.3333, 1.0, 0.4086], ["Ga", 0.1667, 0.1667, 0.4086], ["Ga", 0.3333, 0.5, 0.4086], ["Ga", 0.5, 0.8333, 0.4086], ["Ga", 0.5, 0.3333, 0.4086], ["Ga", 0.6667, 0.6667, 0.4086], ["Ga", 0.8333, 1.0, 0.4086], ["Ga", 0.6667, 0.1667, 0.4086], ["Ga", 0.8333, 0.5, 0.4086], ["Ga", 0.0, 0.8333, 0.4086], ["Ga", 1.0, 0.3333, 0.4086], ["N", 0.0, 0.5, 0.3957], ["N", 0.1667, 0.8333, 0.3957], ["N", 0.0, 0.0, 0.3957], ["N", 0.1667, 0.3333, 0.3957], ["N", 0.3333, 0.6667, 0.3957], ["N", 0.3333, 0.1667, 0.3957], ["N", 0.5, 0.5, 0.3957], ["N", 0.6667, 0.8333, 0.3957], ["N", 0.5, 0.0, 0.3957], ["N", 0.6667, 0.3333, 0.3957], ["N", 0.8333, 0.6667, 0.3957], ["N", 0.8333, 0.1667, 0.3957], ["Ga", 0.0, 0.5, 0.3563], ["Ga", 0.1667, 0.8333, 0.3563], ["Ga", 0.0, 0.0, 0.3563], ["Ga", 0.1667, 0.3333, 0.3563], ["Ga", 0.3333, 0.6667, 0.3563], ["Ga", 0.3333, 0.1667, 0.3563], ["Ga", 0.5, 0.5, 0.3563], ["Ga", 0.6667, 0.8333, 0.3563], ["Ga", 0.5, 0.0, 0.3563], ["Ga", 0.6667, 0.3333, 0.3563], ["Ga", 0.8333, 0.6667, 0.3563], ["Ga", 0.8333, 0.1667, 0.3563], ["N", 0.1667, 0.6667, 0.3434], ["N", 0.3333, 1.0, 0.3434], ["N", 0.1667, 0.1667, 0.3434], ["N", 0.3333, 0.5, 0.3434], ["N", 0.5, 0.8333, 0.3434], ["N", 0.5, 0.3333, 0.3434], ["N", 0.6667, 0.6667, 0.3434], ["N", 0.8333, 1.0, 0.3434], ["N", 0.6667, 0.1667, 0.3434], ["N", 0.8333, 0.5, 0.3434], ["N", 0.0, 0.8333, 0.3434], ["N", 1.0, 0.3333, 0.3434], ["H", 0.3333, 1.0, 0.3228], ["H", 0.1667, 0.1667, 0.3228], ["H", 0.3333, 0.5, 0.3228], ["H", 0.5, 0.8333, 0.3228], ["H", 0.6667, 0.6667, 0.3228], ["H", 0.6667, 0.1667, 0.3228], ["H", 0.8333, 0.5, 0.3228], ["H", 0.0, 0.8333, 0.3228], ["H", 1.0, 0.3333, 0.3228], ["Ga", 0.002, 0.5045, 0.0095], ["Ga", 0.173, 0.8348, 0.9992], ["Ga", 0.9961, 0.9963, 0.9998], ["Ga", 0.1677, 0.3337, 0.0092], ["Ga", 0.3234, 0.6544, 0.9993], ["Ga", 0.3351, 0.1641, 0.9983], ["Ga", 0.4933, 0.4922, 0.0006], ["Ga", 0.6618, 0.8291, 0.9977], ["Ga", 0.5035, 0.0012, 0.9994], ["Ga", 0.6686, 0.3341, 0.9984], ["Ga", 0.8363, 0.6694, 0.9981], ["Ga", 0.8351, 0.1684, 0.9998], ["N", 0.1685, 0.6695, 0.0147], ["N", 0.3363, 0.0009, 0.0128], ["N", 0.1658, 0.1644, 0.0125], ["N", 0.3335, 0.4992, 0.0153], ["N", 0.4941, 0.8267, 0.0114], ["N", 0.5008, 0.3295, 0.0127], ["N", 0.6651, 0.6633, 0.0114], ["N", 0.8289, 0.9975, 0.0122], ["N", 0.6701, 0.1688, 0.0126], ["N", 0.8329, 0.5019, 0.013], ["N", 0.0032, 0.833, 0.0124], ["N", 0.0004, 0.335, 0.0147], ["Ga", 0.17, 0.6703, 0.0538], ["Ga", 0.3343, 0.0003, 0.052], ["Ga", 0.1671, 0.1633, 0.0531], ["Ga", 0.3361, 0.5028, 0.0542], ["Ga", 0.5001, 0.8331, 0.0514], ["Ga", 0.4999, 0.3323, 0.0519], ["Ga", 0.6668, 0.6671, 0.0515], ["Ga", 0.832, 0.9988, 0.0518], ["Ga", 0.6665, 0.1668, 0.052], ["Ga", 0.8298, 0.5003, 0.0531], ["Ga", 0.0005, 0.8326, 0.0518], ["Ga", 0.998, 0.3314, 0.0549], ["N", 0.0, 0.5, 0.0653], ["N", 0.1667, 0.8333, 0.0653], ["N", 0.0, 0.0, 0.0653], ["N", 0.1667, 0.3333, 0.0653], ["N", 0.3333, 0.6667, 0.0653], ["N", 0.3333, 0.1667, 0.0653], ["N", 0.5, 0.5, 0.0653], ["N", 0.6667, 0.8333, 0.0653], ["N", 0.5, 0.0, 0.0653], ["N", 0.6667, 0.3333, 0.0653], ["N", 0.8333, 0.6667, 0.0653], ["N", 0.8333, 0.1667, 0.0653], ["Ga", 0.0, 0.5, 0.1047], ["Ga", 0.1667, 0.8333, 0.1047], ["Ga", 0.0, 0.0, 0.1047], ["Ga", 0.1667, 0.3333, 0.1047], ["Ga", 0.3333, 0.6667, 0.1047], ["Ga", 0.3333, 0.1667, 0.1047], ["Ga", 0.5, 0.5, 0.1047], ["Ga", 0.6667, 0.8333, 0.1047], ["Ga", 0.5, 0.0, 0.1047], ["Ga", 0.6667, 0.3333, 0.1047], ["Ga", 0.8333, 0.6667, 0.1047], ["Ga", 0.8333, 0.1667, 0.1047], ["N", 0.1667, 0.6667, 0.1176], ["N", 0.3333, 1.0, 0.1176], ["N", 0.1667, 0.1667, 0.1176], ["N", 0.3333, 0.5, 0.1176], ["N", 0.5, 0.8333, 0.1176], ["N", 0.5, 0.3333, 0.1176], ["N", 0.6667, 0.6667, 0.1176], ["N", 0.8333, 1.0, 0.1176], ["N", 0.6667, 0.1667, 0.1176], ["N", 0.8333, 0.5, 0.1176], ["N", 0.0, 0.8333, 0.1176], ["N", 1.0, 0.3333, 0.1176], ["Ga", 0.1667, 0.6667, 0.1571], ["Ga", 0.3333, 1.0, 0.1571], ["Ga", 0.1667, 0.1667, 0.1571], ["Ga", 0.3333, 0.5, 0.1571], ["Ga", 0.5, 0.8333, 0.1571], ["Ga", 0.5, 0.3333, 0.1571], ["Ga", 0.6667, 0.6667, 0.1571], ["Ga", 0.8333, 1.0, 0.1571], ["Ga", 0.6667, 0.1667, 0.1571], ["Ga", 0.8333, 0.5, 0.1571], ["Ga", 0.0, 0.8333, 0.1571], ["Ga", 1.0, 0.3333, 0.1571], ["N", 0.0, 0.5, 0.17], ["N", 0.1667, 0.8333, 0.17], ["N", 0.0, 0.0, 0.17], ["N", 0.1667, 0.3333, 0.17], ["N", 0.3333, 0.6667, 0.17], ["N", 0.3333, 0.1667, 0.17], ["N", 0.5, 0.5, 0.17], ["N", 0.6667, 0.8333, 0.17], ["N", 0.5, 0.0, 0.17], ["N", 0.6667, 0.3333, 0.17], ["N", 0.8333, 0.6667, 0.17], ["N", 0.8333, 0.1667, 0.17], ["Ga", 0.0, 0.5, 0.2095], ["Ga", 0.1667, 0.8333, 0.2095], ["Ga", 0.0, 0.0, 0.2095], ["Ga", 0.1667, 0.3333, 0.2095], ["Ga", 0.3333, 0.6667, 0.2095], ["Ga", 0.3333, 0.1667, 0.2095], ["Ga", 0.5, 0.5, 0.2095], ["Ga", 0.6667, 0.8333, 0.2095], ["Ga", 0.5, 0.0, 0.2095], ["Ga", 0.6667, 0.3333, 0.2095], ["Ga", 0.8333, 0.6667, 0.2095], ["Ga", 0.8333, 0.1667, 0.2095], ["N", 0.1667, 0.6667, 0.2224], ["N", 0.3333, 1.0, 0.2224], ["N", 0.1667, 0.1667, 0.2224], ["N", 0.3333, 0.5, 0.2224], ["N", 0.5, 0.8333, 0.2224], ["N", 0.5, 0.3333, 0.2224], ["N", 0.6667, 0.6667, 0.2224], ["N", 0.8333, 1.0, 0.2224], ["N", 0.6667, 0.1667, 0.2224], ["N", 0.8333, 0.5, 0.2224], ["N", 0.0, 0.8333, 0.2224], ["N", 1.0, 0.3333, 0.2224], ["H", 0.3333, 1.0, 0.2429], ["H", 0.1667, 0.1667, 0.2429], ["H", 0.3333, 0.5, 0.2429], ["H", 0.5, 0.8333, 0.2429], ["H", 0.6667, 0.6667, 0.2429], ["H", 0.6667, 0.1667, 0.2429], ["H", 0.8333, 0.5, 0.2429], ["H", 0.0, 0.8333, 0.2429], ["H", 1.0, 0.3333, 0.2429], ["O", 0.2108, 0.6678, 0.7083], ["Nd", 0.4419, 0.3772, 0.7544], ["Nd", 0.7627, 0.184, 0.8716], ["Nd", 0.24, 0.2887, 0.9387], ["Nd", 0.9516, 0.2442, 0.631], ["Nd", 0.985, 0.3528, 0.8082], ["O", 0.2451, 0.1292, 0.7647], ["Nd", 0.4483, 0.8802, 0.7004], ["O", 0.2679, 0.6026, 0.9646], ["O", 0.9592, 0.1174, 0.8316], ["O", 0.9598, 0.3837, 0.7603], ["Nd", 0.821, 0.5134, 0.6278], ["Nd", 0.5177, 0.1819, 0.934], ["O", 0.7514, 0.2507, 0.913], ["O", 0.1313, 0.1731, 0.6508], ["O", 0.1772, 0.847, 0.6031], ["O", 0.254, 0.1303, 0.8565], ["O", 0.269, 0.9625, 0.8091], ["O", 0.1708, 0.4732, 0.6513], ["O", 0.4449, 0.4666, 0.965], ["Nd", 0.6689, 0.3135, 0.6945], ["O", 0.2942, 0.9715, 0.7131], ["O", 0.102, 0.7316, 0.7622], ["O", 0.9587, 0.2308, 0.7111], ["O", 0.1911, 0.5836, 0.8014], ["O", 0.621, 0.8208, 0.7089], ["O", 0.4555, 0.8848, 0.6522], ["O", 0.5868, 0.9494, 0.8521], ["O", 0.6518, 0.5165, 0.8527], ["O", 0.8276, 0.3372, 0.6597], ["Nd", 0.3857, 0.5518, 0.8109], ["O", 0.4784, 0.265, 0.6672], ["O", 0.521, 0.0103, 0.9624], ["Nd", 0.8378, 0.0259, 0.9365], ["O", 0.7985, 0.9998, 0.8889], ["O", 0.5078, 0.9877, 0.6004], ["Nd", 0.4338, 0.3523, 0.8689], ["O", 0.4941, 0.6977, 0.9093], ["O", 0.0129, 0.6439, 0.6588], ["O", 0.5718, 0.2199, 0.8569], ["O", 0.3997, 0.5728, 0.7619], ["O", 0.5982, 0.7521, 0.8058], ["O", 0.8723, 0.5164, 0.8048], ["Nd", 0.2143, 0.6994, 0.6322], ["Nd", 0.3061, 0.9584, 0.7609], ["Nd", 0.6255, 0.6085, 0.9382], ["O", 0.654, 0.822, 0.96], ["O", 0.9501, 0.4073, 0.8554], ["Nd", 0.4602, 0.1169, 0.6295], ["O", 0.0122, 0.608, 0.9089], ["O", 0.6526, 0.3078, 0.6049], ["O", 0.214, 0.733, 0.8557], ["O", 0.7315, 0.1932, 0.8021], ["O", 0.8618, 0.7221, 0.6046], ["O", 0.624, 0.306, 0.7456], ["Nd", 0.3783, 0.9727, 0.8599], ["O", 0.3992, 0.9695, 0.9062], ["O", 0.0913, 0.3695, 0.9157], ["Nd", 0.0412, 0.8439, 0.9362], ["O", 0.6946, 0.3523, 0.9619], ["Nd", 0.2053, 0.1483, 0.8104], ["Nd", 0.9263, 0.4159, 0.9396], ["O", 0.3412, 0.4998, 0.857], ["Nd", 0.8701, 0.6123, 0.8732], ["Nd", 0.1908, 0.5701, 0.7538], ["Nd", 0.8485, 0.5406, 0.7562], ["Nd", 0.0115, 0.0125, 0.8706], ["Nd", 0.6211, 0.7726, 0.8737], ["O", 0.0143, 0.9729, 0.7082], ["O", 0.9804, 0.8105, 0.8486], ["Nd", 0.0731, 0.9632, 0.6244], ["O", 0.2725, 0.311, 0.7215], ["O", 0.4357, 0.3521, 0.8055], ["Nd", 0.3927, 0.8014, 0.9396], ["O", 0.5023, 0.9285, 0.7528], ["O", 0.1584, 0.3132, 0.7875], ["Nd", 0.1612, 0.5288, 0.8798], ["O", 0.993, 0.9945, 0.9632], ["O", 0.303, 0.1534, 0.6043], ["O", 0.3257, 0.1601, 0.9614], ["O", 0.8834, 0.5257, 0.7102], ["Nd", 0.6083, 0.8776, 0.6217], ["O", 0.9934, 0.4962, 0.6051], ["O", 0.8888, 0.2092, 0.9644], ["Nd", 0.7181, 0.1533, 0.7513], ["Nd", 0.0356, 0.4491, 0.6883], ["Nd", 0.6475, 0.3542, 0.818], ["Nd", 0.7338, 0.9846, 0.8125], ["Nd", 0.0692, 0.7819, 0.6978], ["O", 0.8443, 0.6743, 0.961], ["Nd", 0.8264, 0.0057, 0.6926], ["O", 0.797, 0.7375, 0.9008], ["O", 0.8096, 0.9942, 0.6479], ["O", 0.139, 0.3075, 0.6008], ["Nd", 0.3196, 0.3951, 0.63], ["O", 0.6526, 0.1067, 0.7043], ["O", 0.1923, 0.8233, 0.9627], ["Nd", 0.0638, 0.1749, 0.7465], ["O", 0.1931, 0.9455, 0.6579], ["O", 0.3706, 0.6715, 0.604], ["O", 0.5151, 0.501, 0.6046], ["O", 0.0799, 0.0655, 0.9138], ["Nd", 0.6236, 0.7684, 0.7541], ["O", 0.8041, 0.0974, 0.5995], ["O", 0.6694, 0.5865, 0.7535], ["Nd", 0.2449, 0.1425, 0.6886], ["O", 0.8209, 0.0163, 0.7652], ["O", 0.4457, 0.3548, 0.9142], ["Nd", 0.0963, 0.7283, 0.816]]}, "structure_after_r2scan": {"lattice_angstrom": [[9.567, 5.524, 0.0], [-9.567, 5.524, 0.0], [0.0, 0.0, 49.594]], "sites_fractional": [["Ga", 0.0014, 0.4999, 0.5678], ["Ga", 0.1731, 0.8328, 0.5674], ["Ga", 0.002, 0.0006, 0.557], ["Ga", 0.1612, 0.3324, 0.5658], ["Ga", 0.3387, 0.6649, 0.5686], ["Ga", 0.3305, 0.165, 0.5674], ["Ga", 0.4978, 0.4952, 0.5694], ["Ga", 0.667, 0.8307, 0.5572], ["Ga", 0.5021, 0.0032, 0.5655], ["Ga", 0.6646, 0.332, 0.5681], ["Ga", 0.8382, 0.6746, 0.5696], ["Ga", 0.8281, 0.1625, 0.5663], ["N", 0.1711, 0.6654, 0.5541], ["N", 0.334, 0.0009, 0.553], ["N", 0.1681, 0.1686, 0.552], ["N", 0.3331, 0.4978, 0.5538], ["N", 0.5009, 0.834, 0.5524], ["N", 0.4979, 0.3306, 0.5539], ["N", 0.6674, 0.663, 0.5538], ["N", 0.8342, 0.999, 0.5506], ["N", 0.6674, 0.169, 0.5525], ["N", 0.8332, 0.5039, 0.5551], ["N", 0.0043, 0.8336, 0.5529], ["N", 0.994, 0.3307, 0.553], ["Ga", 0.1672, 0.6658, 0.5146], ["Ga", 0.3331, 0.0005, 0.514], ["Ga", 0.1703, 0.1701, 0.5125], ["Ga", 0.334, 0.5004, 0.5145], ["Ga", 0.4968, 0.8332, 0.5128], ["Ga", 0.5001, 0.3328, 0.5146], ["Ga", 0.6666, 0.6622, 0.5135], ["Ga", 0.8334, 0.0021, 0.5112], ["Ga", 0.6666, 0.168, 0.5138], ["Ga", 0.8331, 0.4997, 0.5151], ["Ga", 0.0006, 0.8301, 0.5131], ["Ga", 0.9992, 0.3339, 0.514], ["N", 0.0, 0.5, 0.5005], ["N", 0.1667, 0.8333, 0.5005], ["N", 0.0, 0.0, 0.5005], ["N", 0.1667, 0.3333, 0.5005], ["N", 0.3333, 0.6667, 0.5005], ["N", 0.3333, 0.1667, 0.5005], ["N", 0.5, 0.5, 0.5005], ["N", 0.6667, 0.8333, 0.5005], ["N", 0.5, 0.0, 0.5005], ["N", 0.6667, 0.3333, 0.5005], ["N", 0.8333, 0.6667, 0.5005], ["N", 0.8333, 0.1667, 0.5005], ["Ga", 0.0, 0.5, 0.461], ["Ga", 0.1667, 0.8333, 0.461], ["Ga", 0.0, 0.0, 0.461], ["Ga", 0.1667, 0.3333, 0.461], ["Ga", 0.3333, 0.6667, 0.461], ["Ga", 0.3333, 0.1667, 0.461], ["Ga", 0.5, 0.5, 0.461], ["Ga", 0.6667, 0.8333, 0.461], ["Ga", 0.5, 0.0, 0.461], ["Ga", 0.6667, 0.3333, 0.461], ["Ga", 0.8333, 0.6667, 0.461], ["Ga", 0.8333, 0.1667, 0.461], ["N", 0.1667, 0.6667, 0.4481], ["N", 0.3333, 1.0, 0.4481], ["N", 0.1667, 0.1667, 0.4481], ["N", 0.3333, 0.5, 0.4481], ["N", 0.5, 0.8333, 0.4481], ["N", 0.5, 0.3333, 0.4481], ["N", 0.6667, 0.6667, 0.4481], ["N", 0.8333, 1.0, 0.4481], ["N", 0.6667, 0.1667, 0.4481], ["N", 0.8333, 0.5, 0.4481], ["N", 0.0, 0.8333, 0.4481], ["N", 1.0, 0.3333, 0.4481], ["Ga", 0.1667, 0.6667, 0.4086], ["Ga", 0.3333, 1.0, 0.4086], ["Ga", 0.1667, 0.1667, 0.4086], ["Ga", 0.3333, 0.5, 0.4086], ["Ga", 0.5, 0.8333, 0.4086], ["Ga", 0.5, 0.3333, 0.4086], ["Ga", 0.6667, 0.6667, 0.4086], ["Ga", 0.8333, 1.0, 0.4086], ["Ga", 0.6667, 0.1667, 0.4086], ["Ga", 0.8333, 0.5, 0.4086], ["Ga", 0.0, 0.8333, 0.4086], ["Ga", 1.0, 0.3333, 0.4086], ["N", 0.0, 0.5, 0.3957], ["N", 0.1667, 0.8333, 0.3957], ["N", 0.0, 0.0, 0.3957], ["N", 0.1667, 0.3333, 0.3957], ["N", 0.3333, 0.6667, 0.3957], ["N", 0.3333, 0.1667, 0.3957], ["N", 0.5, 0.5, 0.3957], ["N", 0.6667, 0.8333, 0.3957], ["N", 0.5, 0.0, 0.3957], ["N", 0.6667, 0.3333, 0.3957], ["N", 0.8333, 0.6667, 0.3957], ["N", 0.8333, 0.1667, 0.3957], ["Ga", 0.0, 0.5, 0.3563], ["Ga", 0.1667, 0.8333, 0.3563], ["Ga", 0.0, 0.0, 0.3563], ["Ga", 0.1667, 0.3333, 0.3563], ["Ga", 0.3333, 0.6667, 0.3563], ["Ga", 0.3333, 0.1667, 0.3563], ["Ga", 0.5, 0.5, 0.3563], ["Ga", 0.6667, 0.8333, 0.3563], ["Ga", 0.5, 0.0, 0.3563], ["Ga", 0.6667, 0.3333, 0.3563], ["Ga", 0.8333, 0.6667, 0.3563], ["Ga", 0.8333, 0.1667, 0.3563], ["N", 0.1667, 0.6667, 0.3434], ["N", 0.3333, 1.0, 0.3434], ["N", 0.1667, 0.1667, 0.3434], ["N", 0.3333, 0.5, 0.3434], ["N", 0.5, 0.8333, 0.3434], ["N", 0.5, 0.3333, 0.3434], ["N", 0.6667, 0.6667, 0.3434], ["N", 0.8333, 1.0, 0.3434], ["N", 0.6667, 0.1667, 0.3434], ["N", 0.8333, 0.5, 0.3434], ["N", 0.0, 0.8333, 0.3434], ["N", 1.0, 0.3333, 0.3434], ["H", 0.3333, 1.0, 0.3228], ["H", 0.1667, 0.1667, 0.3228], ["H", 0.3333, 0.5, 0.3228], ["H", 0.5, 0.8333, 0.3228], ["H", 0.6667, 0.6667, 0.3228], ["H", 0.6667, 0.1667, 0.3228], ["H", 0.8333, 0.5, 0.3228], ["H", 0.0, 0.8333, 0.3228], ["H", 1.0, 0.3333, 0.3228], ["Ga", 0.0035, 0.5066, 0.0079], ["Ga", 0.17, 0.8352, 0.9981], ["Ga", 0.9966, 0.9973, 0.9989], ["Ga", 0.168, 0.336, 0.0075], ["Ga", 0.3275, 0.66, 0.9989], ["Ga", 0.3349, 0.1652, 0.9975], ["Ga", 0.4914, 0.4918, 0.9993], ["Ga", 0.6643, 0.833, 0.9976], ["Ga", 0.5018, 0.0014, 0.9984], ["Ga", 0.6689, 0.3341, 0.9976], ["Ga", 0.8326, 0.6695, 0.9974], ["Ga", 0.8352, 0.1694, 0.9987], ["N", 0.1692, 0.6717, 0.0143], ["N", 0.3345, 0.0008, 0.0123], ["N", 0.1662, 0.1664, 0.0122], ["N", 0.3334, 0.5009, 0.0149], ["N", 0.4971, 0.8307, 0.0116], ["N", 0.5012, 0.3306, 0.0123], ["N", 0.6629, 0.664, 0.0113], ["N", 0.831, 0.0003, 0.0122], ["N", 0.6694, 0.1682, 0.0122], ["N", 0.8334, 0.5031, 0.0124], ["N", 0.0009, 0.8327, 0.0121], ["N", 0.0002, 0.3362, 0.0142], ["Ga", 0.1697, 0.6703, 0.0532], ["Ga", 0.3339, 0.0002, 0.0514], ["Ga", 0.167, 0.164, 0.0524], ["Ga", 0.3358, 0.5025, 0.0535], ["Ga", 0.5005, 0.8338, 0.0511], ["Ga", 0.5, 0.3325, 0.0514], ["Ga", 0.6662, 0.6669, 0.051], ["Ga", 0.8323, 0.9992, 0.0515], ["Ga", 0.6663, 0.1666, 0.0514], ["Ga", 0.8302, 0.5005, 0.0524], ["Ga", 0.0002, 0.8325, 0.0513], ["Ga", 0.9982, 0.3318, 0.0541], ["N", 0.0, 0.5, 0.0653], ["N", 0.1667, 0.8333, 0.0653], ["N", 0.0, 0.0, 0.0653], ["N", 0.1667, 0.3333, 0.0653], ["N", 0.3333, 0.6667, 0.0653], ["N", 0.3333, 0.1667, 0.0653], ["N", 0.5, 0.5, 0.0653], ["N", 0.6667, 0.8333, 0.0653], ["N", 0.5, 0.0, 0.0653], ["N", 0.6667, 0.3333, 0.0653], ["N", 0.8333, 0.6667, 0.0653], ["N", 0.8333, 0.1667, 0.0653], ["Ga", 0.0, 0.5, 0.1047], ["Ga", 0.1667, 0.8333, 0.1047], ["Ga", 0.0, 0.0, 0.1047], ["Ga", 0.1667, 0.3333, 0.1047], ["Ga", 0.3333, 0.6667, 0.1047], ["Ga", 0.3333, 0.1667, 0.1047], ["Ga", 0.5, 0.5, 0.1047], ["Ga", 0.6667, 0.8333, 0.1047], ["Ga", 0.5, 0.0, 0.1047], ["Ga", 0.6667, 0.3333, 0.1047], ["Ga", 0.8333, 0.6667, 0.1047], ["Ga", 0.8333, 0.1667, 0.1047], ["N", 0.1667, 0.6667, 0.1176], ["N", 0.3333, 1.0, 0.1176], ["N", 0.1667, 0.1667, 0.1176], ["N", 0.3333, 0.5, 0.1176], ["N", 0.5, 0.8333, 0.1176], ["N", 0.5, 0.3333, 0.1176], ["N", 0.6667, 0.6667, 0.1176], ["N", 0.8333, 1.0, 0.1176], ["N", 0.6667, 0.1667, 0.1176], ["N", 0.8333, 0.5, 0.1176], ["N", 0.0, 0.8333, 0.1176], ["N", 1.0, 0.3333, 0.1176], ["Ga", 0.1667, 0.6667, 0.1571], ["Ga", 0.3333, 1.0, 0.1571], ["Ga", 0.1667, 0.1667, 0.1571], ["Ga", 0.3333, 0.5, 0.1571], ["Ga", 0.5, 0.8333, 0.1571], ["Ga", 0.5, 0.3333, 0.1571], ["Ga", 0.6667, 0.6667, 0.1571], ["Ga", 0.8333, 1.0, 0.1571], ["Ga", 0.6667, 0.1667, 0.1571], ["Ga", 0.8333, 0.5, 0.1571], ["Ga", 0.0, 0.8333, 0.1571], ["Ga", 1.0, 0.3333, 0.1571], ["N", 0.0, 0.5, 0.17], ["N", 0.1667, 0.8333, 0.17], ["N", 0.0, 0.0, 0.17], ["N", 0.1667, 0.3333, 0.17], ["N", 0.3333, 0.6667, 0.17], ["N", 0.3333, 0.1667, 0.17], ["N", 0.5, 0.5, 0.17], ["N", 0.6667, 0.8333, 0.17], ["N", 0.5, 0.0, 0.17], ["N", 0.6667, 0.3333, 0.17], ["N", 0.8333, 0.6667, 0.17], ["N", 0.8333, 0.1667, 0.17], ["Ga", 0.0, 0.5, 0.2095], ["Ga", 0.1667, 0.8333, 0.2095], ["Ga", 0.0, 0.0, 0.2095], ["Ga", 0.1667, 0.3333, 0.2095], ["Ga", 0.3333, 0.6667, 0.2095], ["Ga", 0.3333, 0.1667, 0.2095], ["Ga", 0.5, 0.5, 0.2095], ["Ga", 0.6667, 0.8333, 0.2095], ["Ga", 0.5, 0.0, 0.2095], ["Ga", 0.6667, 0.3333, 0.2095], ["Ga", 0.8333, 0.6667, 0.2095], ["Ga", 0.8333, 0.1667, 0.2095], ["N", 0.1667, 0.6667, 0.2224], ["N", 0.3333, 1.0, 0.2224], ["N", 0.1667, 0.1667, 0.2224], ["N", 0.3333, 0.5, 0.2224], ["N", 0.5, 0.8333, 0.2224], ["N", 0.5, 0.3333, 0.2224], ["N", 0.6667, 0.6667, 0.2224], ["N", 0.8333, 1.0, 0.2224], ["N", 0.6667, 0.1667, 0.2224], ["N", 0.8333, 0.5, 0.2224], ["N", 0.0, 0.8333, 0.2224], ["N", 1.0, 0.3333, 0.2224], ["H", 0.3333, 1.0, 0.2429], ["H", 0.1667, 0.1667, 0.2429], ["H", 0.3333, 0.5, 0.2429], ["H", 0.5, 0.8333, 0.2429], ["H", 0.6667, 0.6667, 0.2429], ["H", 0.6667, 0.1667, 0.2429], ["H", 0.8333, 0.5, 0.2429], ["H", 0.0, 0.8333, 0.2429], ["H", 1.0, 0.3333, 0.2429], ["O", 0.2069, 0.6622, 0.7096], ["Nd", 0.4425, 0.3779, 0.7534], ["Nd", 0.7504, 0.1757, 0.8691], ["Nd", 0.2343, 0.2749, 0.9359], ["Nd", 0.9502, 0.2303, 0.6337], ["Nd", 0.9687, 0.3438, 0.8078], ["O", 0.2537, 0.1298, 0.7636], ["Nd", 0.4474, 0.8795, 0.703], ["O", 0.2777, 0.6177, 0.9643], ["O", 0.903, 0.1147, 0.8362], ["O", 0.9513, 0.3838, 0.7602], ["Nd", 0.843, 0.5142, 0.6286], ["Nd", 0.5139, 0.1831, 0.933], ["O", 0.7366, 0.245, 0.9109], ["O", 0.1325, 0.1673, 0.651], ["O", 0.175, 0.8377, 0.6039], ["O", 0.239, 0.1331, 0.8554], ["O", 0.2605, 0.9542, 0.8092], ["O", 0.1684, 0.4689, 0.6517], ["O", 0.4406, 0.4646, 0.964], ["Nd", 0.6716, 0.311, 0.6946], ["O", 0.2876, 0.963, 0.7138], ["O", 0.098, 0.7266, 0.7627], ["O", 0.9492, 0.2272, 0.7128], ["O", 0.1785, 0.5698, 0.8027], ["O", 0.6184, 0.8203, 0.7113], ["O", 0.446, 0.8729, 0.6548], ["O", 0.569, 0.9495, 0.8518], ["O", 0.647, 0.51, 0.8525], ["O", 0.8299, 0.3319, 0.6593], ["Nd", 0.3759, 0.5469, 0.8107], ["O", 0.476, 0.2572, 0.669], ["O", 0.5075, 0.0061, 0.9615], ["Nd", 0.845, 0.0288, 0.9353], ["O", 0.786, 0.9982, 0.8894], ["O", 0.5069, 0.9977, 0.602], ["Nd", 0.4281, 0.3486, 0.868], ["O", 0.4884, 0.7124, 0.9103], ["O", 0.0197, 0.6363, 0.6601], ["O", 0.5559, 0.2144, 0.8546], ["O", 0.387, 0.5617, 0.7624], ["O", 0.5764, 0.7513, 0.8063], ["O", 0.8695, 0.5211, 0.8042], ["Nd", 0.2226, 0.7049, 0.6345], ["Nd", 0.2987, 0.9492, 0.7614], ["Nd", 0.6133, 0.6267, 0.9379], ["O", 0.666, 0.8348, 0.9601], ["O", 0.937, 0.4049, 0.8546], ["Nd", 0.4714, 0.1436, 0.6288], ["O", 0.9956, 0.609, 0.9096], ["O", 0.6567, 0.3188, 0.6051], ["O", 0.2054, 0.7298, 0.8562], ["O", 0.7185, 0.199, 0.8001], ["O", 0.8643, 0.7178, 0.6057], ["O", 0.629, 0.3143, 0.7433], ["Nd", 0.3647, 0.9732, 0.8594], ["O", 0.3845, 0.9776, 0.9056], ["O", 0.0875, 0.3677, 0.9152], ["Nd", 0.0196, 0.829, 0.9347], ["O", 0.6959, 0.3452, 0.9614], ["Nd", 0.2228, 0.1526, 0.8086], ["Nd", 0.9108, 0.4025, 0.9359], ["O", 0.3253, 0.4866, 0.8567], ["Nd", 0.862, 0.6183, 0.8733], ["Nd", 0.1785, 0.565, 0.7551], ["Nd", 0.8407, 0.536, 0.7559], ["Nd", 0.9991, 0.0155, 0.8684], ["Nd", 0.6127, 0.7841, 0.8742], ["O", 0.0128, 0.975, 0.7098], ["O", 0.9783, 0.815, 0.8492], ["Nd", 0.0776, 0.9566, 0.6258], ["O", 0.2678, 0.2996, 0.7212], ["O", 0.435, 0.356, 0.804], ["Nd", 0.3736, 0.8092, 0.9374], ["O", 0.4975, 0.9313, 0.7538], ["O", 0.1285, 0.2806, 0.789], ["Nd", 0.1474, 0.5184, 0.8772], ["O", 0.9959, 0.995, 0.9626], ["O", 0.299, 0.1465, 0.6044], ["O", 0.3274, 0.1622, 0.961], ["O", 0.8833, 0.5271, 0.71], ["Nd", 0.6012, 0.8866, 0.6241], ["O", 0.0039, 0.4998, 0.6047], ["O", 0.8895, 0.2097, 0.9635], ["Nd", 0.7214, 0.1572, 0.7502], ["Nd", 0.0336, 0.4493, 0.689], ["Nd", 0.6466, 0.3629, 0.818], ["Nd", 0.7033, 0.9869, 0.811], ["Nd", 0.0706, 0.7756, 0.6991], ["O", 0.8282, 0.6742, 0.9604], ["Nd", 0.8213, 0.001, 0.6952], ["O", 0.7816, 0.7337, 0.9008], ["O", 0.8057, 0.996, 0.6502], ["O", 0.1319, 0.3006, 0.6015], ["Nd", 0.3046, 0.386, 0.6317], ["O", 0.6487, 0.1033, 0.7045], ["O", 0.1763, 0.8194, 0.9616], ["Nd", 0.0622, 0.1646, 0.7464], ["O", 0.1818, 0.9302, 0.6599], ["O", 0.3792, 0.684, 0.6046], ["O", 0.4961, 0.487, 0.6054], ["O", 0.0618, 0.0543, 0.9125], ["Nd", 0.612, 0.7627, 0.7561], ["O", 0.8019, 0.0969, 0.6005], ["O", 0.6655, 0.5887, 0.7552], ["Nd", 0.242, 0.1307, 0.69], ["O", 0.806, 0.0095, 0.7656], ["O", 0.4342, 0.3403, 0.9126], ["Nd", 0.091, 0.7213, 0.8165]]}, "definitions": "The barrier for holes is the channel's valence edge less the insulator's, and that for electrons is the insulator's conduction edge less the channel's. By our own rule, the glass's valence edge passes over one filled level for every 20 anions, which in oxides usually puts it 0.2 to 0.7 eV under the highest, and with nitrogen can put it further. Its conduction edge passes over up to as many empty levels that are spread over fewer than ten atoms.", "run_times": ["r²SCAN and HSE06 on the channel's crystal in our DFT code (4 atoms): 11 s on 16 vCPUs (Intel Xeon).", "melt, quench and vibrations of the glass with PET-MAD, 6 runs (95 atoms): 1,860 to 2,078 s each on 4 vCPUs (AMD EPYC).", "r²SCAN relaxation of the glass in our DFT code, 6 runs (95 atoms): 143 to 691 s each on 16 vCPUs (AMD EPYC, Intel Xeon).", "levels of the glass in our DFT code, once with HSE06 and twice with dielectric-dependent PBE0, 6 runs (95 atoms): 255 to 420 s each on 16 vCPUs (AMD EPYC, Intel Xeon).", "melt and quench of the insulator on the channel with PET-MAD, 10 runs (277 atoms): 751 to 1,693 s each on 16 vCPUs (AMD EPYC, Intel Xeon).", "r²SCAN relaxation of the stack in our DFT code, 10 runs (367 atoms): 500 to 1,508 s each on 16 vCPUs (AMD EPYC, Intel Xeon)."]}